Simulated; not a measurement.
{"formula": "Cu3Rh3Se8", "space_group": "R-3m", "property": "Bader charges", "method": {"name": "r²SCAN, with Bader's analysis of the density", "program": "our DFT code", "known_error": "In our tests on over 100 crystals, our DFT code's and VASP's mean charges of an element differed by 0.01 e in the median, and by about 0.3 e at most, in perchlorates, where our DFT code's match a calculation with all the electrons."}, "notes": ["Sites are numbered by element in the order of the structure's list, and are given only where an element's atoms differ by 0.05 e or more.", "A Bader charge is not an oxidation state: in a salt it's usually smaller, and in an alloy it also counts how the atoms share the space.", "Our own script averages the atoms' charges, and gives any maximum of the density on a bond between two like atoms of a non-metal or metalloid to those atoms.", "Electrons between the atoms, as in an electride, count as an atom's unless the density has a maximum there."], "values": {"mean_charges_e": {"Cu": 0.5, "Rh": 0.36, "Se": -0.32}, "charges_of_unlike_sites_e": {"Cu1": 0.56, "Cu2": 0.47}, "mean_basin_volumes_Å3": {"Cu": 14.0, "Rh": 15.2, "Se": 23.2}}, "structure": {"cell": {"a": 7.283, "c": 17.838}, "sites": [["Cu", "3a", 0, 0, 0], ["Cu", "6c", 0, 0, 0.3766], ["Rh", "9d", 0.5, 0, 0.5], ["Se", "6c", 0, 0, 0.241], ["Se", "18h", 0.155, 0.845, 0.0868]], "relaxed_in": "r²SCAN", "starting_structure": "a calculated one from the Alexandria database"}, "ground_state": {"method": "r²SCAN", "program": "our DFT code", "energy_above_hull_meV_per_atom": 29, "magnetic_order": "none"}, "run_times": {"this_property": ["Our DFT code, r²SCAN single point with Bader charges (14 atoms, 7×7×7 k-mesh): 78 s on 4 vCPUs (Intel Xeon)."]}}